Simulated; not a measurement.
{"formula": "KSr2SbCl8", "space_group": "P2/m", "property": "electric field gradients and quadrupole couplings", "method": {"name": "r²SCAN+rVV10", "program": "dft", "known_error": "In our tests on 74 crystals, 83 quadrupole couplings of various elements lay typically 10% from the measured ones, and within 25% four times in five, though small ones can be far off."}, "notes": ["The gradients are for atoms at rest. Vzz is the tensor's principal value of largest size. A coupling is the size of eQVzz/h, for the isotope's tabulated quadrupole moment Q (Stone, IAEA, INDC(NDS)-0833, 2021). A site's number counts its element's sites in the structure's order.", "Spin–orbit coupling is left out, which can move the gradients at and beside Sb. In our tests it moved some heavy elements' by next to nothing, and Bi's in Bi₂Se₃ by over half.", "The remaining notes are on the crystal's structure and ground state.", "The gap of a halide in r²SCAN+rVV10 is typically 25 to 35% too narrow, by our tests.", "With spin–orbit coupling a gap in r²SCAN+rVV10 is usually too narrow, so it needn't be nearer the real one than the gap without."], "caution": "Some of these results are doubtful; see the notes after them.", "structure": {"cell": {"a": 6.457, "b": 8.89, "c": 6.515, "beta": 90.39}, "sites": [["K", "1a", 0, 0, 0], ["Sr", "2l", 0.5, 0.2483, 0.5], ["Sb", "1b", 0, 0.5, 0], ["Cl", "2m", 0.2569, 0, 0.3759], ["Cl", "2n", 0.2403, 0.5, 0.3429], ["Cl", "4o", 0.2422, 0.2836, 0.8598]], "relaxed_in": "r²SCAN+rVV10", "starting_structure": "a calculated one from the Alexandria database"}, "values": {"sites": {"K": {"Vzz_1e21_V_per_m2": 1.93, "asymmetry": 0.84, "isotope": "39K", "quadrupole_coupling_size_MHz": 2.81, "highest_NQR_line_MHz": 1.56}, "Sr": {"Vzz_1e21_V_per_m2": 3.08, "asymmetry": 0.86, "isotope": "87Sr", "quadrupole_coupling_size_MHz": 22.7, "highest_NQR_line_MHz": 3.55}, "Sb": {"Vzz_1e21_V_per_m2": 6.04, "asymmetry": 0.02, "isotope": "121Sb", "quadrupole_coupling_size_MHz": 79.3, "highest_NQR_line_MHz": 23.8}, "Cl1": {"Vzz_1e21_V_per_m2": 2.38, "asymmetry": 0.52, "Vzz_axis": "along b", "isotope": "35Cl", "quadrupole_coupling_size_MHz": 4.7, "highest_NQR_line_MHz": 2.46}, "Cl2": {"Vzz_1e21_V_per_m2": 10.9, "asymmetry": 0.45, "Vzz_axis": "towards a neighbouring Sb", "isotope": "35Cl", "quadrupole_coupling_size_MHz": 21.5, "highest_NQR_line_MHz": 11.1}, "Cl3": {"Vzz_1e21_V_per_m2": 11.2, "asymmetry": 0.26, "Vzz_axis": "towards a neighbouring Sb", "isotope": "35Cl", "quadrupole_coupling_size_MHz": 22.1, "highest_NQR_line_MHz": 11.2}}}, "ground_state": {"method": "r²SCAN+rVV10", "program": "dft", "energy_above_hull_meV_per_atom": 89, "magnetic_order": "none"}, "notes_on_the_results": {"notes": ["By Löwdin's projections, Cl1's p orbital along the axis of Vzz holds 1.84 electrons, and the two across it 1.87 each on average; Cl2's p orbital along the axis of Vzz holds 1.69 electrons, and the two across it 1.89 each on average; Cl3's p orbital along the axis of Vzz holds 1.69 electrons, and the two across it 1.91 each on average. These counts move charge from anions to cations, so they compare only between sites with like neighbours, and to about 0.03 electron. In our tests such counts followed large changes of a gradient, but not always those of about 10%.", "Where the asymmetry is near 1, Vzz's sign and axis say little."]}, "run_times": {"this_property": ["r²SCAN+rVV10 single point with electric field gradients (12 atoms, 96 k-points): 13 s on 16 vCPUs (Intel Xeon).", "r²SCAN+rVV10 single point (12 atoms, 96 k-points): 13 s on 16 vCPUs (Intel Xeon).", "Together these used 6.9 vCPU-minutes."]}}